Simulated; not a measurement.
{"formula": "FrMnAs", "space_group": "P4/nmm", "property": "refractive index and optical absorption", "method": {"name": "r²SCAN+rVV10 by independent particles, moved to HSE06's gap, without excitons, local fields, phonons or spin–orbit coupling", "program": "dft", "known_error": "We have no test on magnets, and in our tests on 54 other crystals with direct gaps over 1.2 eV, it missed the refractive index measured below the gap by 3% on average."}, "notes": ["In a magnet one shift for all transitions is crude, and those within an ion's own shell, which colour many such crystals, are missing. Local fields would lower the index and the absorption most for light polarised perpendicular to its layers. In our tests on four layered semiconductors, that index less the one within the layers was 0.2 to 0.6 too high, so a large birefringence may be half the real one, and a small one many times too small or of the wrong sign.", "The onsets share the error of HSE06's gap. We have no test on such magnets, and in our tests on 44 magnetic insulators of 3d metals HSE06 missed the measured gap by 0.7 eV on average.", "The remaining notes are on the crystal's structure and ground state.", "Nearly all the compounds of Fr from which the hull is built are copies of like elements' compounds, so a missing competing phase is likelier than usual.", "Without a U, the gap in r²SCAN+rVV10 of a compound with moments on an open d shell can be several times too narrow.", "r²SCAN+rVV10 can choose the wrong magnetic order, or give one to a crystal that really has none."], "structure": {"origin_choice": 2, "cell": {"a": 4.384, "c": 9.297}, "sites": [["Fr", "2c", 0.25, 0.25, 0.3459], ["Mn", "2a", 0.75, 0.25, 0], ["As", "2c", 0.25, 0.25, 0.8506]], "relaxed_in": "r²SCAN+rVV10", "starting_structure": "a guess, made by putting other elements into another crystal's structure, with its cell estimated from like compounds, by learned potentials and a fit to DFT's volumes"}, "values": {"refractive_index_at_long_wavelengths": 2.92, "electronic_permittivity": 8.54, "refractive_index_at_589_nm": 3.87, "refractive_index_at_589_nm_by_polarisation": {"across c": 3.95, "along c": 3.71}, "birefringence_at_long_wavelengths": 0.227, "birefringence_at_589_nm": 0.241, "abbe_number": null, "onset_of_direct_absorption_at_1_per_μm_eV": 1.27, "onset_above_band_gap_eV": 0.04, "onset_of_direct_absorption_at_10_per_μm_eV": 2.07, "direct_absorption_at_589_nm_per_μm": 12, "efficiency_of_an_ideal_solar_cell_0.5_μm_thick_by_direct_absorption_percent": 31.0}, "ground_state": {"method": "r²SCAN+rVV10", "program": "dft", "energy_above_hull_meV_per_atom": 0, "magnetic_order": "antiferromagnetic"}, "notes_on_the_results": {"notes": ["Every transition is moved up by 0.35 eV, which makes the least direct gap 1.23 eV, as in HSE06. That is also its band gap.", "The transition across r²SCAN+rVV10's least direct gap is allowed: its Kane energy 2|p|²/m is 2.99 eV, as a mean over polarisations (4.5 across c and 0.00 along c). That is summed over the 4 transitions within about 0.03 eV of the lowest.", "Some polarisation reaches 1 per μm at 1.25 eV, and at 1.82 eV all of them do, a spread of 0.57 eV. By axis, it is first reached at 1.25 eV across c and 1.82 eV along c.", "Up to 8 eV, the mean ε₂, smoothed by 0.1 eV, has peaks of 9.7 at 3.0 eV and 8.0 at 4.6 eV.", "Light of 589 nm lies above the direct gap, so the index there is the real part of a complex one, which we haven't tested and which can change fast with the wavelength. The mean index doesn't rise from 656 nm to 486, where it is 3.47 and 3.25, so it has no Abbe number.", "Sunlight (AM1.5G) offers 38.7 mA/cm² above the band gap of 1.23 eV, of which a film 500 nm thick on a mirror, with no reflection at its front, absorbs 36.2. With only the radiative loss of a perfect absorber with that gap, a film's efficiency would be 31.0%."]}, "run_times": {"this_property": ["HSE06 single point with band energies (12 atoms, 16 k-points, bands at 4 k-points, spin-polarised): 50 s on 32 vCPUs (Intel Xeon).", "HSE06 single point (12 atoms, 16 k-points, spin-polarised): 21 s on 16 vCPUs (Intel Xeon).", "r²SCAN+rVV10 single point with independent-particle optics, 2 runs (12 atoms, 100 k-points, spin-polarised): 44 s (1 k-point for the optics, 40 empty bands) and 15 min (83 empty bands, k·p interpolation between the k-points) on 4 vCPUs (AMD EPYC).", "Together these used 95 vCPU-minutes."]}}